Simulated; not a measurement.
{"formula": "Ba2CuAgAu6", "space_group": "C2/m", "property": "optical response and colour of a metal", "method": {"name": "r²SCAN", "program": "dft", "known_error": "In our tests on 21 metals, its reflectance near 633 nm missed the measured one by 4 percentage points in the median, but by 19 to 28 in copper, TiN and AuAl₂, and in an earlier test by 38 in VN."}, "notes": ["The spectrum is that of independent particles, without local fields or spin–orbit coupling. The free electrons' damping isn't calculated, but taken as 0.1 eV. The transitions between bands are smeared by 0.1 eV, and their lifetimes, which would smooth peaks and dips, are left out.", "A reflectance is a flat surface's at normal incidence, and the colour is that of its mirror reflection in daylight. They and ε are means over polarisations. The film is free-standing and has that mean ε, and the sunlight is AM1.5G. The sphere is far smaller than the wavelength, and a value for a range is a mean over photon energy.", "r²SCAN puts the filled d bands of Au too high, so any transitions from them begin too low, in a true metal by some tenths of an eV.", "The lowest plasmon is taken as the first energy at which ε₁ rises through zero with an ε₂ under 2, or under 5 if that zero is sharp. The strongest peak of energy loss can lie far higher. Over 8 eV ε₁ often grazes zero, so the plasmon can be many eV wide, and another zero could have counted. Its energy hasn't been tested against measurement."], "structure": {"cell": {"a": 12.82, "b": 5.603, "c": 9.073, "beta": 131.24}, "sites": [["Ba", "4i", 0.2429, 0, 0.6961], ["Cu", "2a", 0, 0, 0], ["Ag", "2d", 0, 0.5, 0.5], ["Au", "4i", 0.2474, 0, 0.1082], ["Au", "8j", 0.0142, 0.2492, 0.7751]], "relaxed_in": "r²SCAN", "starting_structure": "a calculated one from the Alexandria database"}, "values": {"unscreened_plasma_energy_of_free_electrons_eV": 2.98, "least_unscreened_plasma_energy_over_polarisations_eV": 2.08, "polarisation_of_plasmon_and_onset": "in the direction in which the crystal conducts best", "lowest_plasmon_eV": 8.05, "interband_onset_eV": null, "reflectance_percent": {"450 nm": 45, "550 nm": 53, "633 nm": 56, "650 nm": 55}, "permittivity_at_633_nm": {"ε1": -4.4, "ε2": 16}, "interband_ε2": {"0.5 eV": 58, "0.75 eV": 34, "1 eV": 28, "1.25 eV": 24, "1.5 eV": 21, "2 eV": 15, "3 eV": 8.3, "5 eV": 5.0}, "plasmonic_quality_−ε1/ε2_at_633_nm": 0.28, "colour_CIELAB": {"L*": 78, "a*": 1, "b*": 7, "C*": 7}, "sunlight_absorbed_by_an_opaque_piece_percent": 44, "daylight_through_a_10_nm_film_percent": 34, "width_of_hyperbolic_range_eV": 0.0, "absorption_of_a_small_sphere_in_water_um2_per_um3": {"400 to 700 nm": 24, "700 to 1350 nm": 6.8}, "mean_interband_ε2_from_800_to_2500_nm": 31}, "ground_state": {"method": "r²SCAN", "program": "dft", "energy_above_hull_meV_per_atom": 73, "magnetic_order": "none"}, "notes_on_the_results": {"notes": ["The free electrons' plasma energy is 2.98 eV (3.9 along b, 2.7 at 10° from c and 2.1 at 51° from a). The plasmon is given for light polarised in the direction in which the crystal conducts best. That polarisation's ε₁ first rises through zero at 1.32 eV, but with an ε₂ of 20 that is too damped to count as a plasmon. The lowest zero that is sharp, or has little loss, is the plasmon at 8.05 eV.", "For light polarised in the direction in which the crystal conducts best, the ε₂ of the transitions between bands is already over 1 at 0.3 eV, the lowest energy that is looked at, so no onset is given. A clear window, in which it stays under 1 just above the plasmon, is looked for only where the plasmon lies under 5 eV.", "At 633 nm, by axis, ε is −8.4 + 18i along b, −7.0 + 16i nearly perpendicular to the bc plane and 2.3 + 13i at 6° from c. Depending on the polarisation, the reflectance runs from 44 to 63%, a contrast of 19 points.", "The absorption of a small sphere of it in water has no strong, clear peak between 0.5 and 5 eV, but rises to 73 μm² per μm³ by 5 eV. The sphere's plasmon needs ε₁ near −3.5 and a small ε₂.", "From 3.59 eV to 5.68 eV, ε₁ is negative for one polarisation and positive for another, and that is the widest of several such stretches. But to count as hyperbolic it has to be larger in size than ε₂ in both, and no such range is 0.05 eV wide. Within that stretch it comes nearest at 5.00 eV, where ε is −0.89 + 5.0i along b and 1.1 + 5.0i at 20° from c."]}, "run_times": {"this_property": ["r²SCAN single point with independent-particle optics (10 atoms, 256 k-points, 128-point k-mesh for the optics, 167 bands, k·p interpolation between the k-points): 54 s on 16 vCPUs (AMD EPYC)."]}}